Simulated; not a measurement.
{"formula": "Ba3ZnSi3", "space_group": "Imm2", "property": "Bader charges", "method": {"name": "r²SCAN, with Bader's analysis of the density", "program": "our DFT code", "known_error": "In our tests on over 100 crystals, our DFT code's and VASP's mean charges of an element differed by 0.01 e in the median, and by about 0.3 e at most, in perchlorates, where our DFT code's match a calculation with all the electrons."}, "notes": ["Sites are numbered by element in the order of the structure's list, and are given only where an element's atoms differ by 0.05 e or more.", "A Bader charge is not an oxidation state: in a salt it's usually smaller, and in an alloy it also counts how the atoms share the space.", "Our own script averages the atoms' charges, and gives any maximum of the density on a bond between two like atoms of a non-metal or metalloid to those atoms.", "Electrons between the atoms, as in an electride, count as an atom's unless the density has a maximum there."], "values": {"mean_charges_e": {"Ba": 1.16, "Zn": -0.2, "Si": -1.1}, "charges_of_unlike_sites_e": {"Ba1": 1.12, "Ba2": 1.16, "Ba3": 1.21, "Si1": -1.09, "Si2": -1.39, "Si3": -0.83}, "mean_basin_volumes_Å3": {"Ba": 30.3, "Zn": 20.9, "Si": 32.0}}, "structure": {"cell": {"a": 4.231, "b": 5.012, "c": 19.593}, "sites": [["Ba", "2a", 0, 0, 0], ["Ba", "2a", 0, 0, 0.3655], ["Ba", "2b", 0, 0.5, 0.6774], ["Zn", "2b", 0, 0.5, 0.2446], ["Si", "2a", 0, 0, 0.5496], ["Si", "2a", 0, 0, 0.8094], ["Si", "2b", 0, 0.5, 0.1184]], "relaxed_in": "r²SCAN", "starting_structure": "a calculated one from the Alexandria database"}, "ground_state": {"method": "r²SCAN", "program": "our DFT code", "energy_above_hull_meV_per_atom": 12, "magnetic_order": "none"}, "run_times": {"this_property": ["Our DFT code, r²SCAN single point with Bader charges (7 atoms, 480 k-points): 28 s on 4 vCPUs (AMD EPYC)."]}}